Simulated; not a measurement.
{"material": "amorphous Be₀.₇Mg₀.₃O₀.₇₃N₀.₁₈ on InAs", "family": "amorphous insulators on silicon, germanium and other cubic channels", "design": {"channel": "InAs", "host": "Be", "guest": "Mg", "share": 0.3, "nitrogen": 0.2}, "what": "one periodic stack of amorphous Be₀.₇Mg₀.₃O₀.₇₃N₀.₁₈ and InAs(001), with two interfaces", "formula": "Be84In48Mg36As40N24O96", "method": "A stack is periodic, with two abrupt interfaces on InAs(001), and has no native oxide, interlayer, hydrogen or fixed charge. Both of the channel's faces end in In. The insulator has just enough extra anions to take the electrons of the faces' cut bonds. The insulator was melted and quenched between the faces by the learned potential PET-MAD, with every mass set to 25 u, under restraints that keep the channel whole, its back bonds free of anions, the anions apart and the film unpolarised. Then r²SCAN relaxed it for up to about eight steps at one k-point, with the channel's inner planes held, and lined up the two sides by the potentials at their atoms. The insulator's edges are medians over 6 cells of the glass alone, which PET-MAD quenched and r²SCAN relaxed. They are from PBE0 with 1/ε∞ of exact exchange, in one snapshot of PET-MAD's zero-point and 300 K vibrations. The channel's edges are HSE06's at r²SCAN's lattice, with the valence edge raised as spin–orbit coupling raises r²SCAN's. The code is our DFT code, but for the channel's lattice and spin–orbit shift and the glass's ε∞, which are VASP's.", "check_against_measurements": {"summary": "This method failed its check, against internal photoemission from one group on 12 channels and photoemission from seven groups on silicon. Between channels, a change in the insulator's conduction edge over the channel's valence edge was 0.68 eV off (root mean square), where 0.5 was allowed and predicting no change gives 0.70. A change of insulator was 0.69 eV off for electrons, against 0.64, and 0.87 for holes, against 0.92. Without silica, both were about twice as far off as predicting no change. Against internal photoemission, the conduction edges of insulators other than silica lay 0.5 eV too low on silicon, on average, and 0.5 eV too high on germanium. Barriers for holes were 0.7 eV too high on average, and Al₂O₃'s and HfO₂'s on silicon 0.9 to 2.3 eV too high. Nine of the alloy channels weren't compared, SiGe among them. The channel's gap, which the barrier for electrons subtracts, is unchecked, as are the density, the permittivity and the bonds.", "properties": {}}, "caveats": ["The potential feels no long-range field, and it sets where the ions near the interface end up, and so the interface's dipole. Melting eight pairs again in r²SCAN moved their mean barriers by up to 0.7 eV, and the standard errors leave that out.", "A stack has a gap if r²SCAN gives it over 0.3 eV at its one k-point. The others are averaged in, and the mean is unsound if they are the majority.", "By our own rule, a cell is partly crystallised if its cations' strongest Bragg peak is over half a perfect crystal's. Glassy ones have 0.15 to 0.4 of it, and some lie between.", "The hybrid's gaps of these glasses can miss those of real films by about 2 eV either way. Silica's is 9.9 eV against a measured 8.9 (Afanas'ev and Stesmans, 2000)."], "this_stack": {"electron_barrier_ev": 3.516, "hole_barrier_ev": 2.077, "r2scan_gap_at_one_k_point_ev": 1.251}, "mean_of_all_stacks": {"electron_barrier_ev": 3.665, "hole_barrier_ev": 1.927, "percent_with_a_gap": 80.0}, "partly_crystallised": false, "strongest_bragg_peak_of_the_cations": 0.117, "mean_atom_of_the_channel_faces": {"bonds_to_insulator_anions": 1.875, "bonds_to_insulator_cations": 0.5, "bonds_along_the_face": 0.0, "share_with_under_four_bonds": 0.125}, "largest_force_left_ev_angstrom": 0.113, "quench_ps": 14.7, "structure_from_learned_potential": {"lattice_angstrom": [[12.219, 0.0, 0.0], [0.0, 12.219, 0.0], [0.0, 0.0, 33.173]], "sites_fractional": [["In", 0.9815, 0.9253, 0.4579], ["In", 0.2221, 0.2245, 0.4516], ["In", 0.9636, 0.4846, 0.4468], ["In", 0.2862, 0.774, 0.468], ["In", 0.4948, 0.9888, 0.4662], ["In", 0.7947, 0.2538, 0.4607], ["In", 0.5454, 0.5146, 0.4564], ["In", 0.7366, 0.7682, 0.4646], ["As", 0.1225, 0.3779, 0.4124], ["As", 0.3771, 0.1187, 0.4163], ["As", 0.1428, 0.8573, 0.4149], ["As", 0.3808, 0.62, 0.4192], ["As", 0.6426, 0.3618, 0.4155], ["As", 0.8936, 0.1092, 0.4144], ["As", 0.6242, 0.8891, 0.4128], ["As", 0.8625, 0.6413, 0.4128], ["In", 0.9949, 0.2432, 0.3663], ["In", 0.2496, 0.9988, 0.3676], ["In", 0.0029, 0.7487, 0.3669], ["In", 0.2588, 0.5079, 0.3684], ["In", 0.5019, 0.2505, 0.369], ["In", 0.7535, 0.0063, 0.3679], ["In", 0.5005, 0.7518, 0.3705], ["In", 0.7495, 0.4994, 0.367], ["As", 0.125, 0.125, 0.3223], ["As", 0.375, 0.375, 0.3223], ["As", 0.125, 0.625, 0.3223], ["As", 0.375, 0.875, 0.3223], ["As", 0.625, 0.125, 0.3223], ["As", 0.875, 0.375, 0.3223], ["As", 0.625, 0.625, 0.3223], ["As", 0.875, 0.875, 0.3223], ["In", 0.0, 0.0, 0.2762], ["In", 0.25, 0.25, 0.2762], ["In", 0.0, 0.5, 0.2762], ["In", 0.25, 0.75, 0.2762], ["In", 0.5, 0.0, 0.2762], ["In", 0.75, 0.25, 0.2762], ["In", 0.5, 0.5, 0.2762], ["In", 0.75, 0.75, 0.2762], ["As", 0.125, 0.375, 0.2302], ["As", 0.375, 0.125, 0.2302], ["As", 0.125, 0.875, 0.2302], ["As", 0.375, 0.625, 0.2302], ["As", 0.625, 0.375, 0.2302], ["As", 0.875, 0.125, 0.2302], ["As", 0.625, 0.875, 0.2302], ["As", 0.875, 0.625, 0.2302], ["In", 0.0, 0.25, 0.1842], ["In", 0.25, 0.0, 0.1842], ["In", 0.0, 0.75, 0.1842], ["In", 0.25, 0.5, 0.1842], ["In", 0.5, 0.25, 0.1842], ["In", 0.75, 0.0, 0.1842], ["In", 0.5, 0.75, 0.1842], ["In", 0.75, 0.5, 0.1842], ["As", 0.125, 0.125, 0.1381], ["As", 0.375, 0.375, 0.1381], ["As", 0.125, 0.625, 0.1381], ["As", 0.375, 0.875, 0.1381], ["As", 0.625, 0.125, 0.1381], ["As", 0.875, 0.375, 0.1381], ["As", 0.625, 0.625, 0.1381], ["As", 0.875, 0.875, 0.1381], ["In", 0.9927, 0.0006, 0.0901], ["In", 0.2501, 0.2527, 0.0918], ["In", 0.0077, 0.494, 0.0911], ["In", 0.2405, 0.7627, 0.0911], ["In", 0.4973, 0.0015, 0.0943], ["In", 0.7548, 0.2492, 0.0894], ["In", 0.4959, 0.5037, 0.0937], ["In", 0.757, 0.7497, 0.0916], ["As", 0.1527, 0.3937, 0.044], ["As", 0.3673, 0.1137, 0.0472], ["As", 0.1038, 0.8701, 0.0403], ["As", 0.3958, 0.6539, 0.0494], ["As", 0.6168, 0.3818, 0.045], ["As", 0.8758, 0.1252, 0.0393], ["As", 0.6431, 0.9015, 0.0498], ["As", 0.8865, 0.6258, 0.045], ["In", 0.0296, 0.2486, 0.0049], ["In", 0.2073, 0.0263, 0.9998], ["In", 0.0106, 0.7183, 0.9847], ["In", 0.2697, 0.5657, 0.9972], ["In", 0.5013, 0.2343, 0.005], ["In", 0.7211, 0.025, 0.9889], ["In", 0.5374, 0.7718, 0.004], ["In", 0.725, 0.5347, 0.0061], ["O", 0.1883, 0.445, 0.6848], ["O", 0.27, 0.4887, 0.7661], ["Be", 0.231, 0.7016, 0.6566], ["Be", 0.1793, 0.6047, 0.5318], ["O", 0.6697, 0.439, 0.7731], ["Be", 0.1682, 0.8937, 0.9094], ["Be", 0.4997, 0.3097, 0.7378], ["O", 0.2871, 0.9599, 0.7854], ["O", 0.7859, 0.6401, 0.6623], ["Mg", 0.3221, 0.9285, 0.6815], ["O", 0.3953, 0.2066, 0.8258], ["Be", 0.691, 0.3791, 0.8746], ["Be", 0.3611, 0.7435, 0.8428], ["N", 0.7618, 0.3693, 0.6372], ["O", 0.3055, 0.7983, 0.8778], ["Be", 0.4657, 0.1227, 0.6971], ["Be", 0.5354, 0.499, 0.7113], ["N", 0.3981, 0.4302, 0.8826], ["Mg", 0.8743, 0.0256, 0.5218], ["O", 0.4442, 0.8148, 0.7128], ["Be", 0.9013, 0.1561, 0.8026], ["Be", 0.6275, 0.5964, 0.8529], ["O", 0.7247, 0.242, 0.7028], ["N", 0.1644, 0.1826, 0.9655], ["Be", 0.1404, 0.1708, 0.7818], ["O", 0.965, 0.3372, 0.9595], ["O", 0.5494, 0.1154, 0.6625], ["O", 0.9112, 0.9356, 0.7493], ["Mg", 0.6849, 0.0326, 0.6771], ["O", 0.0198, 0.3447, 0.7239], ["Be", 0.6131, 0.5682, 0.5268], ["O", 0.4919, 0.2197, 0.9007], ["Be", 0.9845, 0.9357, 0.594], ["N", 0.9192, 0.5558, 0.8224], ["O", 0.8715, 0.9898, 0.5787], ["Be", 0.2634, 0.2275, 0.8457], ["Be", 0.8858, 0.409, 0.6257], ["O", 0.6805, 0.103, 0.8738], ["N", 0.9995, 0.5689, 0.7343], ["Be", 0.973, 0.2647, 0.754], ["Be", 0.1744, 0.9272, 0.7622], ["N", 0.6186, 0.6549, 0.488], ["Mg", 0.2318, 0.7005, 0.9191], ["O", 0.587, 0.5832, 0.6817], ["Mg", 0.006, 0.0665, 0.8732], ["Mg", 0.0735, 0.3048, 0.918], ["O", 0.7884, 0.1557, 0.5107], ["Be", 0.5151, 0.3463, 0.8841], ["O", 0.9246, 0.9371, 0.8969], ["Mg", 0.2447, 0.0026, 0.8395], ["Be", 0.0029, 0.9864, 0.7812], ["Mg", 0.1344, 0.7053, 0.7481], ["O", 0.31, 0.2042, 0.5713], ["Be", 0.2126, 0.2464, 0.5455], ["Be", 0.4657, 0.6767, 0.9281], ["N", 0.8889, 0.7606, 0.9395], ["Be", 0.2532, 0.8565, 0.5465], ["O", 0.4846, 0.7303, 0.6351], ["Be", 0.4597, 0.4133, 0.6067], ["N", 0.9186, 0.0203, 0.8197], ["Be", 0.3288, 0.4748, 0.9229], ["Be", 0.866, 0.2568, 0.8672], ["Be", 0.6774, 0.9876, 0.891], ["Mg", 0.4465, 0.8932, 0.8788], ["Be", 0.133, 0.048, 0.7168], ["O", 0.4872, 0.0003, 0.7728], ["O", 0.3432, 0.6177, 0.8319], ["N", 0.5552, 0.3295, 0.5961], ["O", 0.1337, 0.7078, 0.6878], ["Be", 0.3901, 0.8282, 0.6212], ["O", 0.1444, 0.9968, 0.8846], ["O", 0.1394, 0.1314, 0.6827], ["Be", 0.309, 0.2738, 0.6115], ["Be", 0.7501, 0.6502, 0.5703], ["O", 0.7775, 0.5442, 0.9434], ["O", 0.2202, 0.9745, 0.5364], ["O", 0.4765, 0.3548, 0.7814], ["Be", 0.5106, 0.0283, 0.6305], ["O", 0.6266, 0.1617, 0.9727], ["Be", 0.4082, 0.9162, 0.7908], ["O", 0.4809, 0.0656, 0.5883], ["Be", 0.2552, 0.5929, 0.7969], ["Mg", 0.7748, 0.8044, 0.6462], ["Be", 0.2808, 0.1285, 0.6668], ["Be", 0.9078, 0.9147, 0.8505], ["O", 0.0247, 0.0346, 0.5027], ["N", 0.2523, 0.9247, 0.9489], ["O", 0.3751, 0.0355, 0.8757], ["Be", 0.5117, 0.7285, 0.4992], ["Mg", 0.5776, 0.8865, 0.7402], ["O", 0.4654, 0.9215, 0.647], ["N", 0.4375, 0.8402, 0.4909], ["Be", 0.7745, 0.35, 0.6857], ["Be", 0.9675, 0.5742, 0.7798], ["Be", 0.7953, 0.5459, 0.8338], ["Be", 0.8931, 0.5915, 0.6462], ["O", 0.1347, 0.6196, 0.809], ["O", 0.6027, 0.3133, 0.8495], ["N", 0.0817, 0.8463, 0.7828], ["Be", 0.1406, 0.053, 0.5165], ["O", 0.0718, 0.5609, 0.5493], ["Mg", 0.8852, 0.7923, 0.5481], ["Mg", 0.0911, 0.7611, 0.8359], ["Be", 0.5482, 0.468, 0.785], ["Be", 0.3354, 0.652, 0.5388], ["Be", 0.739, 0.508, 0.7456], ["O", 0.7243, 0.6397, 0.7403], ["N", 0.2274, 0.7298, 0.5286], ["O", 0.6922, 0.957, 0.6206], ["O", 0.5926, 0.4167, 0.9169], ["Mg", 0.6741, 0.5142, 0.6356], ["N", 0.1359, 0.6137, 0.961], ["O", 0.7249, 0.3371, 0.5515], ["O", 0.9448, 0.4771, 0.6603], ["O", 0.4804, 0.5471, 0.7497], ["Be", 0.6869, 0.184, 0.8373], ["Mg", 0.5221, 0.6387, 0.5902], ["O", 0.2349, 0.234, 0.756], ["O", 0.62, 0.179, 0.7957], ["Mg", 0.0877, 0.5618, 0.664], ["Be", 0.9426, 0.0472, 0.6536], ["O", 0.7221, 0.5003, 0.8676], ["Be", 0.3505, 0.5588, 0.7378], ["O", 0.2162, 0.4074, 0.9335], ["O", 0.534, 0.5463, 0.8245], ["Be", 0.5192, 0.8171, 0.6698], ["O", 0.6693, 0.0253, 0.7373], ["Mg", 0.3181, 0.0329, 0.58], ["O", 0.4977, 0.1847, 0.7353], ["N", 0.189, 0.3537, 0.8418], ["O", 0.9941, 0.23, 0.8737], ["Be", 0.7512, 0.2126, 0.5481], ["O", 0.2051, 0.6122, 0.6237], ["Mg", 0.7759, 0.9717, 0.7795], ["Be", 0.6134, 0.4097, 0.558], ["O", 0.9752, 0.6385, 0.6165], ["Be", 0.2699, 0.3664, 0.8797], ["O", 0.6829, 0.6978, 0.9775], ["O", 0.1749, 0.9288, 0.7125], ["O", 0.8138, 0.4329, 0.7191], ["N", 0.7224, 0.9381, 0.9345], ["Be", 0.248, 0.2885, 0.9645], ["O", 0.5223, 0.0893, 0.5158], ["Be", 0.5225, 0.264, 0.8126], ["Be", 0.2637, 0.4367, 0.5636], ["Be", 0.4957, 0.5118, 0.9138], ["Be", 0.8836, 0.9382, 0.7044], ["O", 0.5723, 0.8897, 0.5546], ["Be", 0.7929, 0.6755, 0.9524], ["O", 0.8598, 0.6211, 0.5482], ["O", 0.3749, 0.2915, 0.9651], ["O", 0.3607, 0.8646, 0.5748], ["O", 0.9274, 0.7841, 0.8509], ["Be", 0.088, 0.2558, 0.8366], ["Mg", 0.8819, 0.4297, 0.9246], ["Be", 0.5362, 0.0117, 0.5519], ["O", 0.786, 0.3134, 0.8973], ["Be", 0.7372, 0.7209, 0.7815], ["N", 0.5711, 0.6271, 0.9007], ["Be", 0.0601, 0.4352, 0.5618], ["O", 0.6707, 0.8371, 0.7873], ["O", 0.5261, 0.3781, 0.7004], ["N", 0.8482, 0.0537, 0.6829], ["Mg", 0.1079, 0.7076, 0.5903], ["O", 0.5548, 0.4572, 0.5173], ["Mg", 0.301, 0.4971, 0.6479], ["Be", 0.3629, 0.8701, 0.9525], ["N", 0.6602, 0.5557, 0.5732], ["O", 0.1828, 0.1781, 0.5083], ["O", 0.3627, 0.6126, 0.6896], ["N", 0.3751, 0.5836, 0.9406], ["Be", 0.3901, 0.2587, 0.9214], ["Mg", 0.2492, 0.0806, 0.9175], ["O", 0.2869, 0.2325, 0.8945], ["O", 0.2591, 0.0393, 0.6334], ["Be", 0.6707, 0.5311, 0.9128], ["Be", 0.424, 0.529, 0.8489], ["Be", 0.7711, 0.0445, 0.5993], ["O", 0.0231, 0.2379, 0.7954], ["O", 0.8686, 0.1885, 0.7541], ["Mg", 0.631, 0.7952, 0.9207], ["O", 0.8729, 0.7405, 0.7773], ["N", 0.4699, 0.8065, 0.9443], ["Mg", 0.8232, 0.4566, 0.5387], ["O", 0.6456, 0.8031, 0.6874], ["Be", 0.5874, 0.8456, 0.8246], ["O", 0.0206, 0.83, 0.5743], ["Mg", 0.1288, 0.4605, 0.7393], ["Be", 0.1395, 0.0497, 0.6446], ["Be", 0.9573, 0.5769, 0.5752], ["Be", 0.1106, 0.504, 0.9352], ["O", 0.16, 0.3611, 0.5552], ["Be", 0.6999, 0.2991, 0.5993], ["Mg", 0.4634, 0.6662, 0.7892], ["Be", 0.4269, 0.1475, 0.8672], ["O", 0.3063, 0.6825, 0.7565], ["Be", 0.9683, 0.7973, 0.8993], ["O", 0.2815, 0.8087, 0.6455], ["O", 0.811, 0.2279, 0.8265], ["O", 0.7328, 0.1647, 0.5906], ["N", 0.0354, 0.9823, 0.6351], ["O", 0.4555, 0.6906, 0.5415], ["O", 0.1766, 0.1468, 0.8287], ["O", 0.2864, 0.5351, 0.5371], ["Be", 0.8164, 0.154, 0.7128], ["Mg", 0.308, 0.3478, 0.7906], ["O", 0.4613, 0.5262, 0.626], ["O", 0.1002, 0.7859, 0.8979], ["Mg", 0.6541, 0.2082, 0.9177], ["Be", 0.3654, 0.7207, 0.7168], ["Be", 0.4532, 0.8349, 0.5436], ["N", 0.852, 0.8675, 0.4935], ["Mg", 0.4803, 0.2063, 0.5614], ["Mg", 0.0674, 0.4942, 0.8448], ["O", 0.3314, 0.3956, 0.5995], ["O", 0.872, 0.3962, 0.4857], ["O", 0.3004, 0.2493, 0.6553], ["O", 0.031, 0.4714, 0.902], ["Mg", 0.1785, 0.2852, 0.6963], ["Be", 0.664, 0.8723, 0.5857], ["Be", 0.8753, 0.6906, 0.8239], ["Be", 0.673, 0.6724, 0.6965], ["O", 0.7311, 0.6584, 0.8248], ["O", 0.6115, 0.8895, 0.8686], ["O", 0.0971, 0.0604, 0.7611], ["O", 0.9419, 0.4336, 0.5817], ["Be", 0.4712, 0.6184, 0.6598], ["Be", 0.8428, 0.8876, 0.9292], ["O", 0.7444, 0.7721, 0.5855], ["Mg", 0.8765, 0.6832, 0.7181], ["Mg", 0.3567, 0.11, 0.7617], ["Mg", 0.5954, 0.2737, 0.6616], ["O", 0.3525, 0.0754, 0.7018], ["Be", 0.941, 0.4531, 0.7105], ["N", 0.4559, 0.813, 0.8182], ["Be", 0.9573, 0.8302, 0.7701], ["O", 0.9023, 0.8237, 0.6849], ["Mg", 0.7326, 0.2871, 0.7669], ["Mg", 0.0696, 0.8505, 0.6735], ["Be", 0.5754, 0.0948, 0.762]]}, "structure_after_r2scan": {"lattice_angstrom": [[12.219, 0.0, 0.0], [0.0, 12.219, 0.0], [0.0, 0.0, 33.173]], "sites_fractional": [["In", 0.9729, 0.9168, 0.4595], ["In", 0.2143, 0.2185, 0.4521], ["In", 0.959, 0.4809, 0.4495], ["In", 0.2763, 0.7672, 0.4683], ["In", 0.4861, 0.9808, 0.4672], ["In", 0.7907, 0.248, 0.4614], ["In", 0.5373, 0.5083, 0.4563], ["In", 0.7276, 0.7593, 0.4651], ["As", 0.1185, 0.3766, 0.414], ["As", 0.373, 0.1157, 0.4171], ["As", 0.1366, 0.8556, 0.4154], ["As", 0.3755, 0.6163, 0.4189], ["As", 0.6395, 0.3575, 0.4158], ["As", 0.8934, 0.1059, 0.4151], ["As", 0.6195, 0.8861, 0.4136], ["As", 0.859, 0.6366, 0.414], ["In", 0.9932, 0.2419, 0.3671], ["In", 0.2465, 0.9964, 0.3682], ["In", 0.9991, 0.7448, 0.3676], ["In", 0.2541, 0.5037, 0.3685], ["In", 0.4985, 0.2473, 0.3694], ["In", 0.7511, 0.0041, 0.3689], ["In", 0.4977, 0.7492, 0.3709], ["In", 0.7467, 0.496, 0.3677], ["As", 0.125, 0.125, 0.3223], ["As", 0.375, 0.375, 0.3223], ["As", 0.125, 0.625, 0.3223], ["As", 0.375, 0.875, 0.3223], ["As", 0.625, 0.125, 0.3223], ["As", 0.875, 0.375, 0.3223], ["As", 0.625, 0.625, 0.3223], ["As", 0.875, 0.875, 0.3223], ["In", 0.0, 0.0, 0.2762], ["In", 0.25, 0.25, 0.2762], ["In", 0.0, 0.5, 0.2762], ["In", 0.25, 0.75, 0.2762], ["In", 0.5, 0.0, 0.2762], ["In", 0.75, 0.25, 0.2762], ["In", 0.5, 0.5, 0.2762], ["In", 0.75, 0.75, 0.2762], ["As", 0.125, 0.375, 0.2302], ["As", 0.375, 0.125, 0.2302], ["As", 0.125, 0.875, 0.2302], ["As", 0.375, 0.625, 0.2302], ["As", 0.625, 0.375, 0.2302], ["As", 0.875, 0.125, 0.2302], ["As", 0.625, 0.875, 0.2302], ["As", 0.875, 0.625, 0.2302], ["In", 0.0, 0.25, 0.1842], ["In", 0.25, 0.0, 0.1842], ["In", 0.0, 0.75, 0.1842], ["In", 0.25, 0.5, 0.1842], ["In", 0.5, 0.25, 0.1842], ["In", 0.75, 0.0, 0.1842], ["In", 0.5, 0.75, 0.1842], ["In", 0.75, 0.5, 0.1842], ["As", 0.125, 0.125, 0.1381], ["As", 0.375, 0.375, 0.1381], ["As", 0.125, 0.625, 0.1381], ["As", 0.375, 0.875, 0.1381], ["As", 0.625, 0.125, 0.1381], ["As", 0.875, 0.375, 0.1381], ["As", 0.625, 0.625, 0.1381], ["As", 0.875, 0.875, 0.1381], ["In", 0.9905, 0.0017, 0.0898], ["In", 0.2496, 0.2524, 0.0912], ["In", 0.005, 0.4952, 0.0909], ["In", 0.2391, 0.7628, 0.0908], ["In", 0.4964, 0.0021, 0.0937], ["In", 0.7524, 0.2493, 0.0891], ["In", 0.4944, 0.5038, 0.0934], ["In", 0.755, 0.7501, 0.0911], ["As", 0.1453, 0.39, 0.0442], ["As", 0.3628, 0.1098, 0.0467], ["As", 0.0961, 0.865, 0.0414], ["As", 0.3879, 0.6488, 0.0493], ["As", 0.6099, 0.3757, 0.0449], ["As", 0.8678, 0.1213, 0.039], ["As", 0.6375, 0.8967, 0.0493], ["As", 0.8781, 0.6212, 0.0451], ["In", 0.0213, 0.2431, 0.0044], ["In", 0.1996, 0.0209, 0.0011], ["In", 0.9968, 0.7128, 0.984], ["In", 0.2588, 0.5561, 0.9978], ["In", 0.4924, 0.2325, 0.0029], ["In", 0.7098, 0.0186, 0.9881], ["In", 0.5268, 0.767, 0.004], ["In", 0.7142, 0.5288, 0.0063], ["O", 0.1726, 0.4334, 0.6844], ["O", 0.2535, 0.4778, 0.7658], ["Be", 0.2147, 0.6907, 0.6565], ["Be", 0.1659, 0.593, 0.531], ["O", 0.6553, 0.4266, 0.7743], ["Be", 0.1499, 0.8878, 0.9117], ["Be", 0.4841, 0.2976, 0.7387], ["O", 0.2717, 0.9482, 0.7864], ["O", 0.7716, 0.6284, 0.6624], ["Mg", 0.3081, 0.917, 0.6818], ["O", 0.3821, 0.196, 0.8275], ["Be", 0.6897, 0.3645, 0.8681], ["Be", 0.3466, 0.7305, 0.8434], ["N", 0.7463, 0.357, 0.637], ["O", 0.2939, 0.7835, 0.8793], ["Be", 0.45, 0.1141, 0.6974], ["Be", 0.5182, 0.4869, 0.7115], ["N", 0.3831, 0.4212, 0.8838], ["Mg", 0.861, 0.0173, 0.5226], ["O", 0.4297, 0.8025, 0.7136], ["Be", 0.8892, 0.1453, 0.8023], ["Be", 0.6112, 0.5858, 0.854], ["O", 0.7105, 0.2285, 0.7025], ["N", 0.1564, 0.1738, 0.9674], ["Be", 0.1262, 0.1586, 0.7816], ["O", 0.9596, 0.3329, 0.9586], ["O", 0.5329, 0.1068, 0.6626], ["O", 0.895, 0.9247, 0.7499], ["Mg", 0.6706, 0.0296, 0.6776], ["O", 0.0043, 0.3333, 0.7238], ["Be", 0.6, 0.5595, 0.5273], ["O", 0.4767, 0.2104, 0.9019], ["Be", 0.9709, 0.9241, 0.5938], ["N", 0.9029, 0.5444, 0.8231], ["O", 0.8563, 0.9783, 0.5793], ["Be", 0.2515, 0.2136, 0.8456], ["Be", 0.8703, 0.3978, 0.6259], ["O", 0.6677, 0.0925, 0.8742], ["N", 0.9828, 0.5573, 0.7349], ["Be", 0.9591, 0.2533, 0.7539], ["Be", 0.1596, 0.9158, 0.7625], ["N", 0.6088, 0.6476, 0.4887], ["Mg", 0.2159, 0.6909, 0.92], ["O", 0.5721, 0.5701, 0.6822], ["Mg", 0.9918, 0.0576, 0.873], ["Mg", 0.0684, 0.3028, 0.9159], ["O", 0.7773, 0.1475, 0.5102], ["Be", 0.5041, 0.341, 0.887], ["O", 0.9091, 0.928, 0.8974], ["Mg", 0.2298, 0.992, 0.8404], ["Be", 0.9879, 0.9747, 0.7811], ["Mg", 0.1174, 0.6931, 0.7487], ["O", 0.2949, 0.1931, 0.5716], ["Be", 0.1983, 0.2354, 0.5455], ["Be", 0.4502, 0.6675, 0.929], ["N", 0.8735, 0.7515, 0.9394], ["Be", 0.2413, 0.8444, 0.5465], ["O", 0.4714, 0.7187, 0.6354], ["Be", 0.4439, 0.4028, 0.6061], ["N", 0.9044, 0.011, 0.8201], ["Be", 0.3113, 0.4625, 0.9247], ["Be", 0.8567, 0.2474, 0.8667], ["Be", 0.662, 0.9767, 0.8912], ["Mg", 0.4307, 0.8817, 0.8788], ["Be", 0.1187, 0.0362, 0.7169], ["O", 0.4729, 0.9882, 0.7742], ["O", 0.3295, 0.6054, 0.8319], ["N", 0.5404, 0.3196, 0.5958], ["O", 0.1188, 0.695, 0.6881], ["Be", 0.3768, 0.8166, 0.6218], ["O", 0.1298, 0.9895, 0.8859], ["O", 0.1259, 0.1195, 0.6828], ["Be", 0.2943, 0.2625, 0.6117], ["Be", 0.736, 0.6407, 0.5708], ["O", 0.7637, 0.5342, 0.9435], ["O", 0.2102, 0.9626, 0.5355], ["O", 0.4616, 0.343, 0.7824], ["Be", 0.4966, 0.017, 0.631], ["O", 0.6193, 0.1576, 0.9722], ["Be", 0.3929, 0.9037, 0.7914], ["O", 0.4656, 0.0541, 0.5888], ["Be", 0.2407, 0.5822, 0.7971], ["Mg", 0.7592, 0.794, 0.6472], ["Be", 0.2661, 0.1165, 0.6671], ["Be", 0.893, 0.905, 0.8508], ["O", 0.0125, 0.0248, 0.5048], ["N", 0.2371, 0.9175, 0.95], ["O", 0.3607, 0.0257, 0.8769], ["Be", 0.5015, 0.7206, 0.4993], ["Mg", 0.5626, 0.8749, 0.7404], ["O", 0.4519, 0.9098, 0.6478], ["N", 0.4268, 0.8324, 0.4917], ["Be", 0.7591, 0.3373, 0.6855], ["Be", 0.9471, 0.5608, 0.7799], ["Be", 0.779, 0.5382, 0.8352], ["Be", 0.8788, 0.5801, 0.6463], ["O", 0.1222, 0.6113, 0.8105], ["O", 0.5871, 0.3063, 0.8513], ["N", 0.0659, 0.8359, 0.7832], ["Be", 0.1303, 0.0424, 0.5163], ["O", 0.058, 0.5509, 0.5491], ["Mg", 0.8707, 0.7825, 0.5487], ["Mg", 0.077, 0.7517, 0.8365], ["Be", 0.5334, 0.4564, 0.7857], ["Be", 0.3229, 0.6395, 0.538], ["Be", 0.7233, 0.4956, 0.7461], ["O", 0.7089, 0.6269, 0.741], ["N", 0.2151, 0.718, 0.5282], ["O", 0.6764, 0.9477, 0.6213], ["O", 0.5704, 0.4103, 0.922], ["Mg", 0.6614, 0.5037, 0.636], ["N", 0.1224, 0.6076, 0.9631], ["O", 0.7101, 0.3272, 0.551], ["O", 0.9289, 0.4657, 0.6607], ["O", 0.4652, 0.5343, 0.7504], ["Be", 0.6787, 0.1656, 0.8363], ["Mg", 0.5072, 0.6277, 0.5903], ["O", 0.2204, 0.2215, 0.7561], ["O", 0.6067, 0.168, 0.7966], ["Mg", 0.0724, 0.55, 0.6632], ["Be", 0.9282, 0.0325, 0.6533], ["O", 0.7051, 0.4887, 0.8682], ["Be", 0.3355, 0.5477, 0.7381], ["O", 0.1997, 0.4013, 0.9404], ["O", 0.5199, 0.5352, 0.8251], ["Be", 0.5056, 0.8051, 0.6704], ["O", 0.6534, 0.0141, 0.7376], ["Mg", 0.304, 0.0214, 0.5802], ["O", 0.4821, 0.1727, 0.7364], ["N", 0.1757, 0.3441, 0.8409], ["O", 0.9833, 0.2223, 0.8737], ["Be", 0.7352, 0.2025, 0.5474], ["O", 0.1912, 0.6013, 0.6235], ["Mg", 0.76, 0.9597, 0.7795], ["Be", 0.5985, 0.4002, 0.5577], ["O", 0.9615, 0.6268, 0.6168], ["Be", 0.2672, 0.3569, 0.8743], ["O", 0.67, 0.6879, 0.9785], ["O", 0.1609, 0.9172, 0.7128], ["O", 0.797, 0.4195, 0.7194], ["N", 0.7063, 0.9277, 0.9349], ["Be", 0.2351, 0.2848, 0.9656], ["O", 0.5129, 0.0807, 0.5169], ["Be", 0.5087, 0.2534, 0.8139], ["Be", 0.2483, 0.4252, 0.5635], ["Be", 0.4775, 0.5042, 0.9164], ["Be", 0.8694, 0.9274, 0.7049], ["O", 0.5592, 0.8798, 0.5551], ["Be", 0.7782, 0.6654, 0.9521], ["O", 0.8456, 0.6121, 0.5485], ["O", 0.3626, 0.2872, 0.965], ["O", 0.3475, 0.8517, 0.5753], ["O", 0.9136, 0.7744, 0.8514], ["Be", 0.0755, 0.246, 0.8359], ["Mg", 0.8718, 0.4233, 0.9241], ["Be", 0.5242, 0.0022, 0.5528], ["O", 0.7766, 0.3057, 0.8962], ["Be", 0.7214, 0.7097, 0.7823], ["N", 0.5554, 0.6171, 0.9017], ["Be", 0.0447, 0.4246, 0.5613], ["O", 0.6553, 0.8256, 0.7876], ["O", 0.5094, 0.3655, 0.701], ["N", 0.835, 0.0431, 0.6829], ["Mg", 0.0936, 0.6954, 0.5894], ["O", 0.5426, 0.4492, 0.5166], ["Mg", 0.2865, 0.4862, 0.648], ["Be", 0.3477, 0.861, 0.952], ["N", 0.6463, 0.5453, 0.5735], ["O", 0.1713, 0.1671, 0.5079], ["O", 0.3493, 0.5991, 0.6901], ["N", 0.3606, 0.5725, 0.9419], ["Be", 0.3743, 0.2533, 0.9212], ["Mg", 0.2345, 0.0743, 0.9186], ["O", 0.2699, 0.2274, 0.8949], ["O", 0.2454, 0.0271, 0.6336], ["Be", 0.6526, 0.5149, 0.9139], ["Be", 0.4109, 0.5192, 0.8495], ["Be", 0.7558, 0.0342, 0.5995], ["O", 0.0092, 0.2264, 0.7954], ["O", 0.8547, 0.1775, 0.7542], ["Mg", 0.6159, 0.7837, 0.9202], ["O", 0.857, 0.7297, 0.778], ["N", 0.4559, 0.7976, 0.9452], ["Mg", 0.8078, 0.4479, 0.5392], ["O", 0.6307, 0.7895, 0.6883], ["Be", 0.5719, 0.835, 0.8248], ["O", 0.0071, 0.8186, 0.5737], ["Mg", 0.1125, 0.4496, 0.7388], ["Be", 0.1256, 0.038, 0.6445], ["Be", 0.9427, 0.5665, 0.5753], ["Be", 0.0966, 0.4957, 0.9382], ["O", 0.1447, 0.3497, 0.5553], ["Be", 0.6848, 0.2882, 0.5987], ["Mg", 0.4488, 0.6554, 0.789], ["Be", 0.4156, 0.1364, 0.8683], ["O", 0.2914, 0.6713, 0.7566], ["Be", 0.953, 0.789, 0.8996], ["O", 0.2689, 0.7964, 0.6465], ["O", 0.7983, 0.2177, 0.8267], ["O", 0.7168, 0.1535, 0.5898], ["N", 0.0225, 0.9693, 0.6348], ["O", 0.4431, 0.679, 0.5408], ["O", 0.163, 0.1358, 0.8288], ["O", 0.2725, 0.5228, 0.5366], ["Be", 0.8048, 0.144, 0.7126], ["Mg", 0.2928, 0.3368, 0.7892], ["O", 0.446, 0.5153, 0.6258], ["O", 0.0849, 0.7797, 0.8996], ["Mg", 0.6404, 0.2031, 0.9164], ["Be", 0.3497, 0.7091, 0.7167], ["Be", 0.4408, 0.8248, 0.5441], ["N", 0.8415, 0.8595, 0.4944], ["Mg", 0.4671, 0.1953, 0.5618], ["Mg", 0.0554, 0.4871, 0.8446], ["O", 0.3153, 0.3846, 0.5996], ["O", 0.8643, 0.3905, 0.4869], ["O", 0.2877, 0.2373, 0.6556], ["O", 0.0227, 0.4674, 0.9023], ["Mg", 0.165, 0.2734, 0.6962], ["Be", 0.6503, 0.8623, 0.5864], ["Be", 0.8616, 0.681, 0.8242], ["Be", 0.6574, 0.6597, 0.6971], ["O", 0.7158, 0.6493, 0.8262], ["O", 0.5969, 0.8797, 0.8688], ["O", 0.0823, 0.0488, 0.7612], ["O", 0.9272, 0.4246, 0.5818], ["Be", 0.4569, 0.6062, 0.66], ["Be", 0.8268, 0.8783, 0.9293], ["O", 0.7301, 0.762, 0.5863], ["Mg", 0.8607, 0.6722, 0.7186], ["Mg", 0.342, 0.0964, 0.7619], ["Mg", 0.5787, 0.2654, 0.6605], ["O", 0.338, 0.0636, 0.7023], ["Be", 0.9245, 0.4412, 0.7106], ["N", 0.4408, 0.8013, 0.8189], ["Be", 0.9412, 0.8192, 0.7705], ["O", 0.8879, 0.8126, 0.6855], ["Mg", 0.7186, 0.2762, 0.7657], ["Mg", 0.0555, 0.8386, 0.6737], ["Be", 0.5601, 0.0829, 0.7627]]}, "definitions": "The barrier for holes is the channel's valence edge less the insulator's, and that for electrons is the insulator's conduction edge less the channel's. By our own rule, the glass's valence edge passes over one filled level for every 20 anions, which in oxides usually puts it 0.2 to 0.7 eV under the highest, and with nitrogen can put it further. Its conduction edge passes over up to as many empty levels that are spread over fewer than ten atoms.", "run_times": ["r²SCAN and HSE06 on the channel's crystal in our DFT code (8 atoms): 52 s on 16 vCPUs (AMD EPYC).", "melt, quench and vibrations of the glass with PET-MAD, 6 runs (147 atoms): 3,899 to 4,101 s each on 4 vCPUs (AMD EPYC).", "r²SCAN relaxation of the glass in our DFT code, 6 runs (147 atoms): 151 to 404 s each on 16 vCPUs (AMD EPYC, Intel Xeon).", "levels of the glass in our DFT code, once with HSE06 and twice with dielectric-dependent PBE0, 6 runs (147 atoms): 211 to 841 s each on 16 vCPUs (AMD EPYC, Intel Xeon).", "melt and quench of the insulator on the channel with PET-MAD, 10 runs (328 atoms): 1,598 to 2,712 s each on 16 vCPUs (AMD EPYC).", "r²SCAN relaxation of the stack in our DFT code, 10 runs (328 atoms): 395 to 664 s each on 16 vCPUs (AMD EPYC, Intel Xeon)."]}